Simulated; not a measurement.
{"formula": "BaAu2GeSeS3", "space_group": "P1", "property": "Seebeck coefficient against doping and temperature", "of": {"carriers": "electrons"}, "method": {"name": "Boltzmann equation at a constant relaxation time, on r²SCAN's bands with spin–orbit coupling and without rVV10", "program": "The DFT code and BoltzTraP2 26.3.1", "known_error": "In our tests on 18 doped crystals with gaps under 1 eV in r²SCAN, it missed 76 measured coefficients by 24 μV/K in the median, and nine in ten by under 100."}, "notes": ["BoltzTraP2 interpolated the bands from 377 k-points that symmetry leaves distinct, and misses further points near the edges by about 1 meV.", "Each mass is that of one parabolic band with as many electrons and the same conductivity or Seebeck coefficient. Those are of the electrons alone, and count the undoped crystal's own among them.", "The values without an axis are for grains of all orientations side by side. In so low a symmetry the axes are the conductivity's principal ones, which are found anew at each doping and temperature.", "While one sign of carrier conducts, the coefficient depends on how the relaxation time changes with energy, and not on its length. The second set of values has scattering in proportion to the density of states, which in doped crystals missed measurements by more, nearly always falling short, and sometimes had the wrong sign.", "Doping only moves the Fermi level in the static crystal's bands, which is crude at 10²¹ per cm³. Phonon drag and polarons are left out, and whether the crystal can be so doped or so heated isn't calculated."], "caution": "Some of these results are doubtful; see the notes after them.", "values": {"net_doping_per_cm3": [1e+18, 1e+19, 1e+20, 1e+21], "seebeck_coefficient_microvolt_per_K": {"300 K": [-377, -197, -84, -33], "600 K": [-503, -311, -148, -58], "900 K": [-561, -380, -201, -78]}, "seebeck_coefficient_with_scattering_by_density_of_states_microvolt_per_K": {"300 K": [-301, -117, -38, 36], "600 K": [-405, -214, -76, 31], "900 K": [-466, -282, -114, 15]}, "seebeck_coefficient_by_axis_microvolt_per_K": {"best conducting": {"300 K": [-374, -193, -81, -38], "600 K": [-498, -305, -146, -66], "900 K": [-568, -378, -201, -86]}, "second": {"300 K": [-374, -194, -90, -29], "600 K": [-499, -308, -156, -53], "900 K": [-566, -388, -206, -73]}, "third": {"300 K": [-385, -208, -81, -29], "600 K": [-515, -321, -145, -54], "900 K": [-549, -375, -196, -74]}}, "conductivity_over_relaxation_time_1e18_per_ohm_m_s": {"300 K": [0.079, 0.77, 6.5, 41], "600 K": [0.069, 0.68, 6.1, 38], "900 K": [0.061, 0.59, 5.5, 34]}, "conductivity_over_relaxation_time_by_axis_1e18_per_ohm_m_s": {"best conducting": {"300 K": [0.099, 0.96, 7.6, 48], "600 K": [0.083, 0.82, 7.1, 45], "900 K": [0.072, 0.7, 6.3, 41]}, "second": {"300 K": [0.075, 0.73, 6.1, 41], "600 K": [0.064, 0.63, 5.9, 38], "900 K": [0.057, 0.55, 5.3, 33]}, "third": {"300 K": [0.063, 0.63, 5.8, 34], "600 K": [0.061, 0.6, 5.4, 32], "900 K": [0.055, 0.53, 4.8, 28]}}, "undoped_seebeck_coefficient_microvolt_per_K": {"600 K": -182, "900 K": -113}, "undoped_seebeck_coefficient_with_scattering_by_density_of_states_microvolt_per_K": {"600 K": -364, "900 K": -168}, "undoped_seebeck_coefficient_by_axis_microvolt_per_K": {"best conducting": {"600 K": 102, "900 K": 100}, "second": {"600 K": -111, "900 K": -85}, "third": {"600 K": -653, "900 K": -442}}, "undoped_conductivity_over_relaxation_time_1e18_per_ohm_m_s": {"600 K": 0.00027, "900 K": 0.012}, "undoped_conductivity_over_relaxation_time_by_axis_1e18_per_ohm_m_s": {"best conducting": {"600 K": 0.00032, "900 K": 0.014}, "second": {"600 K": 0.00025, "900 K": 0.011}, "third": {"600 K": 0.00023, "900 K": 0.01}}, "undoped_carriers_of_each_sign_per_cm3": {"600 K": 2300000000000000.0, "900 K": 1.1e+17}, "fermi_level_above_the_conduction_band_bottom_eV": {"300 K": [-0.04, 0.03, 0.15, 0.45], "600 K": [-0.16, -0.03, 0.13, 0.43], "900 K": [-0.3, -0.12, 0.08, 0.39]}, "conductivity_mass_in_electron_masses": {"300 K": [0.36, 0.36, 0.43, 0.69], "600 K": [0.41, 0.41, 0.46, 0.73], "900 K": [0.47, 0.48, 0.52, 0.83]}, "seebeck_mass_in_electron_masses": {"300 K": [0.4, 0.44, 0.63, 1.1], "600 K": [0.54, 0.56, 0.65, 0.99], "900 K": [0.63, 0.64, 0.7, 0.9]}, "highest_power_factor_over_relaxation_time_1e10_W_per_m_K2_s": {"300 K": 4.6, "600 K": 14, "900 K": 25}, "doping_at_that_power_factor_per_cm3": {"300 K": 8e+19, "600 K": 2e+20, "900 K": 3e+20}, "seebeck_coefficient_at_that_power_factor_microvolt_per_K": {"300 K": -92, "600 K": -122, "900 K": -134}, "with_a_coefficient_of_at_least_100_microvolt_per_K": {"highest_power_factor_over_relaxation_time_1e10_W_per_m_K2_s": {"300 K": 4.6}, "doping_at_that_power_factor_per_cm3": {"300 K": 7e+19}, "seebeck_coefficient_at_that_power_factor_microvolt_per_K": {"300 K": -101}}, "gap_of_these_bands_eV": 0.97}, "structure": {"cell": {"a": 6.446, "b": 6.433, "c": 6.47, "alpha": 77.91, "beta": 59.81, "gamma": 61.16}, "sites": [["Ba", "1a", 0, 0, 0], ["Au", "1a", 0.4932, 0.3255, 0.6812], ["Au", "1a", 0.5015, 0.6955, 0.3339], ["Ge", "1a", 0.9923, 0.502, 0.512], ["Se", "1a", 0.3791, 0.4968, 0.1607], ["S", "1a", 0.0283, 0.5038, 0.8389], ["S", "1a", 0.6373, 0.8373, 0.5223], ["S", "1a", 0.9596, 0.1734, 0.5017]], "relaxed_in": "r²SCAN+rVV10", "starting_structure": "a calculated one from the Open Quantum Materials Database"}, "ground_state": {"method": "r²SCAN+rVV10", "program": "dft", "energy_above_hull_meV_per_atom": 32, "magnetic_order": "none"}, "notes_on_the_results": {"notes": ["The undoped crystal's own electrons and holes change the coefficient by 10 μV/K or more up to 10¹⁸ per cm³ at 900 K, and the second set's often at heavier doping and lower temperature too. Those values hang on the gap, and on giving electrons and holes the same relaxation time. r²SCAN usually makes a gap too narrow. HSE06 gives these bands a gap of 1.44 eV.", "The bands have a gap of 0.97 eV, against a gap of 1.03 eV without spin–orbit coupling.", "Within 0.3 eV of their bottom, the conduction bands have minima at Γ (one valley) and at the zone-boundary point k = (0, 0.5, −0.5) (one valley, 0.08 eV higher). Here k is in the reciprocal axes of the conventional cell. Valleys with a barrier of under 15 meV between them count as one.", "The undoped values hang on the gap, and the coefficient above all on the assumption that electrons and holes have the same relaxation time. At 600 K they hold only for a perfect crystal, since a real one's defects can outnumber so few carriers. At 300 K the gap is too wide for the sums to give them.", "The highest power factor is sought among the dopings of 10¹⁷ to 10²¹ per cm³ that give the coefficient the carriers' own sign, and leave the Fermi level within 0.5 eV of the gap. At 300 K its coefficient is under 100 μV/K in size, so the carriers' own conduction of heat would leave a poor thermoelectric.", "The remaining notes are on the crystal's structure and ground state.", "At its size, the gap in r²SCAN+rVV10 is typically 20 to 40% too narrow, by our tests, and can be under half the real one."]}, "run_times": {"this_property": ["r²SCAN single point (8 atoms, 4×4×4 k-mesh): 15 s on 4 vCPUs (AMD EPYC).", "r²SCAN single point (8 atoms, 6×6×6 k-mesh): 18 s on 16 vCPUs (AMD EPYC).", "r²SCAN single point with band energies (8 atoms, 4×4×4 k-mesh, bands at 228 k-points): 18 s on 16 vCPUs (AMD EPYC).", "r²SCAN single point with band energies (8 atoms, 4×4×4 k-mesh, bands at 30 k-points): 19 s on 4 vCPUs (AMD EPYC).", "r²SCAN+SOC single point with band energies, 3 runs (8 atoms, 4×4×4 k-mesh): from 47 s (bands at 112 k-points) to 99 s (bands at 149 k-points) on 16 vCPUs, summing to 3.5 min.", "BoltzTraP2, band interpolation and Boltzmann transport (8 atoms, 8 bands, 377 irreducible k-points): 12 s on 4 vCPUs (AMD EPYC).", "BoltzTraP2, band interpolation and search for valleys (8 atoms, 8 bands, 377 irreducible k-points): 8 s on 4 vCPUs (AMD EPYC).", "Together these used 69 vCPU-minutes."]}}